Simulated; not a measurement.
{"fragment": "Ni(PF3)2", "formula": "NiP2F6", "face": "δ-Ni₂Si(100)", "about": "Part of a network of reactions for the thermal atomic layer deposition of Ni2Si on itself. The slab was cut from the crystal at rev-vdW-DF2's lattice (a = 5.016, b = 3.715, c = 7.040 Å), and is 6.9 Å thick, with its lowest 44% of atoms held and Ni outermost. In rev-vdW-DF2 it had the lowest surface energy, by only 1 to 3%, of 57 endings of 9 low-index faces that aren't polar, each in its smallest cell, at chemical potentials midway between those of the film's equilibria with its two neighbouring solids. In rev-vdW-DF2's tests of this slab with Cl, CO and an adatom, a finer k-mesh than the energies' moved an energy of adsorption by up to 0.007 eV (0.5%), a wider cell (where the site was the same) by 0.009 eV (0.7%), and more held layers by 0.07 eV (5.0%), where the percentages are of those energies' mean size. The film is taken to be this form of the crystal, though it may grow in another, or be amorphous.", "method": "Plane-wave PAW DFT. rev-vdW-DF2 made the structures and vibrations, from starts that learned potentials proposed, and r²SCAN+rVV10, optB88-vdW and RPBE are single points on those structures. optB88-vdW is close kin to rev-vdW-DF2, so their agreement shows little, and RPBE has no dispersion, so it binds large fragments too weakly. A star marks what is adsorbed. Each fragment is alone in its cell on a clean face, where a film that grows is crowded and rough. Energies are electronic, with no zero-point energy unless they say so. The slab is Ni48Si24, with its lowest 32 atoms held, in a cell of 1.05 nm² by 25 Å, with a dipole correction. Its k-mesh is 2×2 shifted for structures and 3×3 for energies, which are extrapolated from a Gaussian smearing of 0.2 eV. Each energy had a search for lower electronic states. rev-vdW-DF2's also tested for a magnet, and the other methods have spin only where it found one. Free molecules and solids were relaxed in rev-vdW-DF2 too, in cells and meshes of their own, and each method has one cutoff for them and the slab. Atoms count as bonded within 1.22 times the sum of their covalent radii plus 0.1 Å, and hollows of different stacking aren't told apart. Wavenumbers are with the slab held still, so by the reduced mass the stretch of a bond to one of its atoms is too low, by up to about half where that atom is much the lighter.", "search": "The learned potential PET-MAD relaxed 112 starts, which were made by docking it at random sites. It then tried 96 changes to the lowest. Another learned potential relaxed 144 more starts. DFT relaxed 7 of the proposed structures.", "known_errors": ["Against 9 binding energies of H, O and small molecules on Ru, Rh and Ir, derived from measurements, the mean absolute error was 0.33 eV (29% of the mean size) in rev-vdW-DF2, 0.49 (43%) in r²SCAN+rVV10, 0.33 (29%) in optB88-vdW and 0.29 (25%) in RPBE. In rev-vdW-DF2, all of them were too strong. RPBE's error is mostly that of NH₃ and two alkanes, which it binds too weakly or not at all. In rev-vdW-DF2, 7 differences between them of over 0.2 eV (0.61 on average) were 25% off, and 100% had the right sign. So rev-vdW-DF2 missed our pass mark (0.2 eV and 25%, with differences under 50% off and 85% right in sign). Trends between faces are barely tested. No measured case had a halogen, a precursor or a large ligand, or was on Mo or a compound.", "In all 26 whole reactions that were checked against tabulated enthalpies (of metal halides, carbonyls and RuO₄), all four methods put the way from the gaseous precursor to the film too far uphill, by a mean 1.6 to 1.9 eV a molecule (47% to 57% of the mean size). Their spread doesn't show this error, and how it's shared among the steps is unknown.", "A random 75 early fragments were searched again, about three times as hard and from another seed. In rev-vdW-DF2 that found a state over 0.1 eV lower (3% of a mean formation energy) in 6 of them, by at most 0.8 eV. The larger ones among them had had about 50 to 65 starts on PET-MAD, where later ones have 112."], "first_starts_that_became_something_else_on_PET-MAD": {"Ni(PF3)* + PF3*": 39, "Ni(PF2)(PF3)* + F*": 17, "Ni(PF3)* + PF2* + F*": 4, "Ni(PF2)2F* + F*": 4, "others": 17}, "formation_energy_eV": {"reaction": "Ni(solid) + 6 HF(g) + 2 PH3(g) → Ni(PF3)2* + 6 H2(g)", "rev-vdW-DF2": -5.05, "r²SCAN+rVV10": -5.66, "optB88-vdW": -5.26, "RPBE": -3.23, "range": "2.43 eV, 51% of their mean size (0.61 eV without RPBE)", "signs": "agree"}, "in_rev-vdW-DF2": {"bonded": "Ni to 4 Ni and 1 Si; P to 1 Ni (×2)", "bonds_to_the_slab_Å": {"Ni1–Si(s)": [2.13], "Ni1–Ni(s)": [2.46, 2.47, 2.63, 2.64], "P3–Ni(s)": [2.06], "P7–Ni(s)": [2.06]}, "own_bonds_Å": {"Ni1–P3": 2.79, "F2–P3": 1.58, "P3–F4": 1.6, "P3–F5": 1.59, "Ni1–P7": 2.71, "F6–P7": 1.59, "P7–F8": 1.59, "P7–F9": 1.58}, "bader_charge_e": -0.26, "bader_charges_e": {"Ni1": -0.11, "F2": -0.79, "P3": 2.31, "F4": -0.8, "F5": -0.8, "F6": -0.8, "P7": 2.31, "F8": -0.8, "F9": -0.79}, "work_function_eV": {"clean": 4.95, "with_it": 5.31}, "d_band_centre_of_the_bonded_atoms_when_clean_eV": -1.48, "largest_move_of_a_slab_atom_Å": 0.58, "wavenumbers_cm-1": "22 25 30 33 44 67 73 127 143 154 176 178 192 192 227 323 334 346 352 476 489 759 778 786 803 812 843", "poses_and_their_eV_above_it_on_the_structures_mesh": [["Ni to 4 Ni and 1 Si; P to 1 Ni (×2)", 0.0], ["Ni to 3 Ni and 1 Si; P to 1 Ni (×2)", 0.05], ["Ni to 3 Ni and 1 Si; P to 1 Ni", 0.07]], "structure_Å": "Ni1 0.00 0.00 0.93; F2 -0.64 -3.14 2.92; P3 0.55 -2.47 2.13; F4 0.79 -1.25 3.14; F5 1.72 -3.38 2.69; F6 -3.73 1.05 2.68; P7 -2.41 0.37 2.13; F8 -1.41 1.18 3.07; F9 -2.50 -0.95 2.99; Si(s) -0.04 -0.05 -1.20; Ni(s) 2.14 -0.41 -0.56; Ni(s) -0.51 2.10 -0.57; Ni(s) -2.29 0.30 0.07; Ni(s) 0.43 -2.28 0.08"}, "doubts": ["Some of these results are doubtful; see the notes after them."], "notes_on_the_results": {"doubts": ["In DFT 1 of its 7 starts didn't stay whole, and the lowest of those became Ni(PF3)* + PF3*, so this minimum may be a high and short-lived one, whose energy is no guide to how strongly the face binds it."]}, "run_times": ["a search for a fragment's poses with the learned potential PET-MAD (81 atoms): 1,159 s on 16 vCPUs (Intel Xeon).", "relaxations with a learned potential, and not DFT (81 atoms): 39 s on one shared H100.", "rev-vdW-DF2 relaxation of a slab, 8 runs (72 to 81 atoms): 23 to 1,456 s each on 16 vCPUs (AMD EPYC, Intel Xeon).", "rev-vdW-DF2 single point on a slab, with a search for lower electronic states, 4 runs (72 to 81 atoms): 17 to 372 s each on 16 vCPUs (AMD EPYC, Intel Xeon).", "r²SCAN+rVV10 single point on a slab, with a search for lower electronic states, 2 runs (72 to 81 atoms): 100 to 659 s each on 16 vCPUs (AMD EPYC, Intel Xeon).", "optB88-vdW single point on a slab, with a search for lower electronic states, 2 runs (72 to 81 atoms): 37 to 187 s each on 16 vCPUs (AMD EPYC, Intel Xeon).", "RPBE single point on a slab, with a search for lower electronic states, 2 runs (72 to 81 atoms): 30 to 195 s each on 16 vCPUs (AMD EPYC, Intel Xeon).", "rev-vdW-DF2 force constants of an adsorbate by finite differences in the DFT code, 2 runs (81 atoms): 411 to 973 s each on 16 vCPUs (AMD EPYC, Intel Xeon)."]}